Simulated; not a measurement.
{"film": "amorphous In–Hf oxide (In:Hf = 5:1)", "defect": "an oxygen vacancy", "series": "Oxygen vacancies in amorphous In–Hf oxide (In:Hf = 5:1), from site to site", "method": "Plane-wave PAW DFT in our DFT code, at the one k-point (¼, ¼, ¼) and at the film's own fixed lattice. r²SCAN found the structures, with the middle of a smooth cutoff at 330 eV in the searches and then at 540 eV. HSE06, DD-PBE0 and HISS are single points at those structures, at 510 eV. DD-PBE0 has 1/ε∞ = 0.243 of exact exchange, by the film's calculated ε∞, and HISS is a double range-separated hybrid. An even number of electrons was relaxed without spin, and then tested for a lower magnetic state in r²SCAN, but in the hybrids only at saddles with a narrow gap. \"HSE06, relaxed\" is no single point, but has each structure converged again in HSE06. At each charge DFT relaxed starting structures about the site, and for a full shell that stayed there a learned potential proposed more. The lowest form at the site was taken, which needn't be the lowest in the cell. Where hops were searched, it then settled, step by step, into any lower minimum that it reaches with its electrons kept, either over less than 0.2 eV or, if that minimum is no hop away, by a way no higher than its lowest hop. Values are for the settled form unless they say otherwise. A vacancy lies at that O site of the perfect film which is left over when all O are matched to those by the least movement, so it can move while trapped electrons stay on some of the same metals. An ionised one often settles at another site, and its main level then includes that move. Annealing, which wasn't done, would let an ionised one find lower sites and the glass close up further about it, and so raise its levels. Where no other start held two electrons, some moved metals or an O by 1 to 3 Å to make room for them, and how fast such a form arises is unknown. A formation energy has the Fermi level at the conduction edge, counts O from ½O₂ and H from ½H₂ at rest, and has Kumagai and Oba's correction for a charge's images. A level (q/q′) is the Fermi level at which those charges tie. Levels are counted from the same method's conduction edge in the perfect cell, with its atoms at rest, so a negative one is in the gap and a positive one in the band. That edge is at Γ, from a 2×2×2 mesh. Electrons that spread over more than a quarter of the atoms are the band's, and give no value. Atoms' shares and charges, lengths and harmonic wavenumbers are r²SCAN's. A free energy adds the ideal gas and three modes for each atom that comes or goes, and no other change in the film's vibrations or edges. To see whether the glass itself had relaxed, each full shell's form was undone, with any missing O put back in the best of up to 25 holes. A form one hop away wasn't, and may include such a gain. It's the end of one of the lowest few hops, and others may end lower. A metal counts as bonded to O and to H within 2.65 and 2.45 Å for In and 2.75 and 2.45 Å for Hf. A bond to O is broken or made if it passes that by 0.15 Å on both sides. Coordinates are in Å from the O, the vacant site, the H or the middle of two H.", "film's_making": "The film is modelled by 6 cubic and periodic cells of 155 atoms, with no surface and no hydrogen of their own. They're fully oxidised (In at +3, Hf at +4), so no cation dopes them, and they have no carriers. A learned potential cooled each from a melt, at 30 K/ps from 1,900 to 700 K, at no pressure. Its cations began mixed at random, and cells so small can't show whether they would separate. 5 more of this film's cells were dropped for beginning to crystallise. r²SCAN relaxed the cells to zero pressure, though a cube keeps a shear stress, mostly of 1 to 2 GPa, and aged them: it put a vacancy (neutral, and +2) or a proton at each O, or a hydride beside each metal atom, relaxed, undid that and relaxed again, and kept forms that were over 0.04 eV lower with no O–O or metal–metal bond. A wider search can still find lower ones. A sputtered or ALD film isn't made so, and its structure may differ.", "known_errors": "A random sample of defects was repeated, across some tens of amorphous oxides of In or Sn with various other cations. At the same structures, 34 r²SCAN levels differed in VASP by 0.03 eV, and 70 formation energies by 0.05 (root mean squares; 2 and 4% of the gap). From each method's conduction edge, 136 levels lay on average 0.53 eV higher in r²SCAN than in the RPA with G₀W₀'s edge, and 0.38 higher in HSE06 (20 and 14% of G₀W₀'s gap). DD-PBE0's and HISS's differed from the RPA's by 2 and 4% of it (root mean squares), though their gaps are 19 and 23% wider. None of those was a one-electron level, or that of a hydroxyl's own search. The following tests are of the same methods in amorphous In–Ga–Zn oxides, and not in this film. At 34 sites r²SCAN's search was repeated with twice the effort and another seed. Of their 60 forms, 49 kept their energy within 0.05 eV. Seven came out lower, by up to 0.4 eV (about 30% of r²SCAN's gap), and four higher, by up to 0.75. Forms in five compositions were relaxed again in cells eight times as large, in r²SCAN at the lower cutoff and with no new search. Some bare vacancies then gave their electrons to the band, and fell by 0.4 to 1.5 eV (30% of r²SCAN's gap or more), so the small cell can hold forms that a film wouldn't. They were all three neutral ones whose filled level lay within 0.3 eV of the conduction edge, three of 13 from there to 0.7, and seven of nine at +1 within 0.6, but none of 13 deeper forms. With electrons kept at the defect, 39 levels moved by 0.05 eV (root mean square; 4% of that gap), and 81 formation energies by 0.06, but 20 others, in which more than five atoms move over 0.5 Å, by 0.18 (15%). Where the ionised vacancy barely stays at its site, how far it settles depends on the search. ", "lab_check": "Nothing that this method gives for defects in this film has been checked against measurements. Against six measured amorphous oxides with Sn or Mg, HSE06's gaps were on average 31% too narrow, and HISS's and DD-PBE0's 12 and 15% off (root mean squares). What follows is of the same method in oxides of In, Ga and Zn alone. We found no measured thermodynamic level or formation energy of this defect in an amorphous film, so those and their trends with composition are unchecked. In crystalline ZnO, each method makes the vacancy deep, with no stable +1 charge, as is observed. Its filled level's depth there was 32% (1.0 eV) less than its absorption peak's energy in HSE06, which misses our bar of 0.8 eV, and 9 to 11% less in DD-PBE0 and HISS. With no bar set, 53 neutral vacancies' filled levels in amorphous InGaZnO₄ were compared with the mean optical depths of states in two sorts of transistor, which were put down to vacancies only by comparison with DFT. On average HSE06's were 17 and 31% too shallow, DD-PBE0's 36 and 13% too deep, and HISS's within 15%. HSE06's gap of amorphous InGaZnO₄ is 21% under measured ones, and DD-PBE0's and HISS's are 8 to 9% over.", "cell": {"atoms": "In50 Hf10 O95", "side_Å": 12.74, "film's_density_g/cm³": 7.47}, "site": "cell 4, site 123 (In3Hf), an O that was chosen at random, apart from its cell's others", "that_O_in_the_perfect_film": {"its_metals_(and_how_many_O_each_has)": "In at 2.09 Å (6 O), Hf at 2.11 Å (6 O), In at 2.36 Å (7 O), In at 2.45 Å (6 O)", "Bader_charge_e": -1.32, "electron's_potential_energy_over_the_mean_at_O_eV": 0.06, "atoms_within_3.5_Å_xyz": "O 0.00 0.00 0.00; In 0.67 1.61 -1.15; Hf -2.00 -0.67 0.00; In 0.46 0.77 2.18; In 1.07 -2.18 0.32; O -0.95 -2.44 0.63; O 1.29 -1.15 2.18; O -1.31 1.80 1.70; O 0.97 2.57 0.99; O -1.71 -1.11 -2.10; O 1.37 0.55 -2.94; O -3.07 0.79 -0.91; O -2.66 -0.51 1.92; O 0.95 -2.71 -1.73; O 2.85 1.71 -0.78"}, "cell's_gap_eV": {"r²SCAN": 1.6, "HSE06": 2.51, "DD-PBE0": 3.15, "HISS": 3.37, "HSE06, relaxed": 2.57}, "calculated_static_permittivity_in_the_correction": 18.2, "charges": [{"charge": "+2", "starting_structures": "23, of which 23 went to another place or bonding", "has_settled_at_another_O_site": {"its_metals_(and_how_many_O_each_has)": "In at 2.05 Å (6 O), Hf at 2.06 Å (6 O), In at 2.11 Å (7 O)", "Bader_charge_e": -1.3, "electron's_potential_energy_over_the_mean_at_O_eV": 0.46}, "from_the_chosen_site_Å": 2.8, "film's_change": {"furthest_move": "O by 2.86 Å", "move_over_0.5_Å": "3 O", "bonds_broken": "4 In–O and 1 Hf–O", "bonds_made": "4 In–O and 2 Hf–O"}, "atoms_within_3.5_Å_xyz": "O -0.53 -1.34 0.05; In 1.55 -1.04 0.44; In -1.81 -0.11 1.14; O 2.04 0.90 -0.60; Hf 0.99 2.20 0.63; O 1.48 0.59 1.92; O -0.79 1.79 1.62; O 1.37 -1.73 -1.78; O -0.08 2.82 -0.93; Hf -0.63 -2.39 -1.79; O -2.90 0.87 -0.42; O -1.75 -0.94 -2.67; O -1.09 -0.36 3.22", "formation_energy_eV": {"r²SCAN": 1.83, "HSE06": 1.88, "DD-PBE0": 2.48, "HISS": 2.85, "HSE06, relaxed": 1.96}, "of_which_the_images'_correction_in_r²SCAN_eV": 0.27}, {"charge": "+1", "starting_structures": "2, of which 1 gave electrons to the conduction band", "trapped_electrons": {"of_the_highest_filled_level": "In with 5 O has 35% (and gains 0.52 e), Hf with 5 O has 4% (and gains 0.07 e)", "closest_of_those_metals": "In–Hf at 3.93 Å, against 3.69 in the perfect film"}, "film's_change": {"furthest_move": "Hf by 0.31 Å"}, "trapped_electrons'_Kohn–Sham_level_eV": {"r²SCAN": -0.41, "HSE06": -0.85, "DD-PBE0": -1.46, "HISS": -1.33, "HSE06, relaxed": -0.91}, "formation_energy_eV": {"r²SCAN": 4.17, "HSE06": 4.09, "DD-PBE0": 4.4, "HISS": 4.79, "HSE06, relaxed": 4.12}, "of_which_the_images'_correction_in_r²SCAN_eV": 0.08}, {"charge": "0", "starting_structures": "35, of which 9 gave electrons to the conduction band", "trapped_electrons": {"of_the_highest_filled_level": "In with 4 O has 36% (and gains 0.98 e), Hf with 5 O has 6% (and gains 0.09 e)", "closest_of_those_metals": "In–Hf at 3.52 Å, against 3.69 in the perfect film"}, "film's_change": {"furthest_move": "In by 0.33 Å"}, "atoms_within_3.5_Å_xyz": "In 0.53 1.38 -0.95; Hf -2.17 -0.69 -0.03; O -0.92 -2.31 0.49; In 0.58 0.86 2.36; In 1.13 -2.29 0.34; O 1.24 -1.10 2.11; O -1.25 1.73 1.70; O -1.73 -1.09 -2.11; O 1.02 2.61 1.12; O 1.36 0.51 -2.96; O 0.97 -2.71 -1.72; O -3.12 0.82 -0.94; O -2.75 -0.51 1.88; O 2.85 1.71 -0.75", "trapped_electrons'_Kohn–Sham_level_eV": {"r²SCAN": -0.33, "HSE06": -0.77, "DD-PBE0": -1.38, "HISS": -1.15, "HSE06, relaxed": -0.89}, "formation_energy_eV": {"r²SCAN": 4.27, "HSE06": 3.98, "DD-PBE0": 3.99, "HISS": 4.4, "HSE06, relaxed": 3.98}}], "level_(+2/0)_from_the_conduction_edge_eV": {"r²SCAN": 1.22, "HSE06": 1.05, "DD-PBE0": 0.76, "HISS": 0.78, "HSE06, relaxed": 1.01}, "stable_charge_at_the_conduction_edge,_before_any_hop": {"r²SCAN": "+2", "HSE06": "+2", "DD-PBE0": "+2", "HISS": "+2", "HSE06, relaxed": "+2"}, "those_methods_agree_on_it": true, "levels_with_every_charge_at_the_chosen_site_eV": {"(+1/0)": {"r²SCAN": 0.1, "HSE06": -0.11, "DD-PBE0": -0.41, "HISS": -0.39, "HSE06, relaxed": -0.14}}, "notes": ["At charge +1, in r²SCAN, the highest filled level lies over the conduction edge or within 0.6 eV of it, so in a larger cell the band may take its electrons."], "note_on_the_runs": "A run of rough relaxations has up to four, with the time of all and the steps of the longest.", "run_times": ["rough r²SCAN relaxations of a search, in our DFT code, 21 runs (154 to 155 atoms): 69 to 1,209 s each on 4 vCPUs (AMD EPYC, Intel Xeon).", "relaxations with a learned potential, and not DFT (154 atoms): 6 s on one shared H100.", "r²SCAN relaxation and single point, in our DFT code, 4 runs (154 to 155 atoms): 253 to 724 s each on 8 vCPUs (AMD EPYC, Intel Xeon).", "single points in HSE06, DD-PBE0, HISS, with the search for lower states, in our DFT code (154 atoms): 2,638 s on 16 vCPUs (Intel Xeon).", "HSE06 relaxation and single point, in our DFT code (154 atoms): 930 s on 16 vCPUs (Intel Xeon).", "single points in HSE06, DD-PBE0, HISS, with the search for lower states, in our DFT code, 3 runs (154 to 155 atoms): 56 to 79 s each on one H100.", "HSE06 relaxation and single point, in our DFT code, 3 runs (154 to 155 atoms): 23 to 52 s each on one H100.", "the molecule O₂ in each method, in our DFT code (2 atoms): 53 s on one H200.", "r²SCAN force constants by finite differences, in our DFT code (155 atoms): 419 s on 8 vCPUs (Intel Xeon).", "single points in r²SCAN, HSE06, DD-PBE0, HISS, with the search for lower states, in our DFT code (155 atoms): 185 s on one H100.", "single points in HSE06, with the search for lower states, in our DFT code (155 atoms): 44 s on one H100."]}